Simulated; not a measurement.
{"formula": "RbSiAsS4", "space_group": "P2_1/m", "property": "band gap", "method": {"name": "HSE06, without phonons or spin–orbit coupling, but for the values that name the coupling", "program": "dft", "known_error": "In our tests on 150 semiconductors to which it gave 1 to 4 eV, HSE06 missed the measured gap by 0.3 eV on average, and was up to about 1 eV too narrow in ionic ones."}, "notes": ["HSE06's band edges were sought on its k-mesh, at points where the ground state's bands lie at or near their edges, and where its own levels pointed to a narrower gap. So a place that symmetry doesn't fix is usually taken from those bands, and is only rough.", "Coordinates of k are in the reciprocal axes of the conventional cell."], "caution": "The crystal's structure or ground state is in some doubt; see the notes after the results.", "structure": {"cell": {"a": 6.423, "b": 6.532, "c": 9.152, "beta": 110.38}, "sites": [["Rb", "2e", 0.2299, 0.25, 0.4482], ["Si", "2e", 0.7467, 0.25, 0.8263], ["As", "2e", 0.2824, 0.25, 0.0322], ["S", "2e", 0.9031, 0.25, 0.6671], ["S", "2e", 0.9475, 0.25, 0.071], ["S", "4f", 0.4812, 0.0052, 0.2076]], "relaxed_in": "r²SCAN+rVV10", "starting_structure": "a calculated one from the Alexandria database"}, "values": {"band_gap_eV": 2.92, "gap_type": "indirect", "valence_top_at": "near k = (0.27, 0.18, 0.18)", "conduction_bottom_at": "Γ", "least_direct_gap_eV": 3.03, "least_direct_gap_at": "zone-boundary point k = (0.5, 0, 0)", "band_gap_with_spin_orbit_eV": 2.92}, "ground_state": {"method": "r²SCAN+rVV10", "program": "dft", "energy_above_hull_meV_per_atom": 43, "band_gap_eV": 2.28, "magnetic_order": "none"}, "notes_on_the_results": {"notes": ["Spin–orbit coupling doesn't change the gap in r²SCAN on this structure, and so is taken not to change HSE06's.", "The remaining notes are on the crystal's structure and ground state.", "The crystal's relaxation moved far from the starting structure."]}, "run_times": {"this_property": ["HSE06 single point with band energies (14 atoms, 24 k-points, bands at 6 k-points): 26 s on 16 vCPUs (Intel Xeon).", "r²SCAN single point (14 atoms, 24 k-points): 5 s on 4 vCPUs (AMD EPYC).", "r²SCAN single point (14 atoms, 120 k-points): 8 s on 16 vCPUs (Intel Xeon).", "r²SCAN single point with band energies, 2 runs (14 atoms, 24 k-points): 9 s (bands at 53 k-points) and 11 s (bands at 75 k-points) on 16 vCPUs (Intel Xeon).", "r²SCAN single point with band energies (14 atoms, 24 k-points, bands at 19 k-points): 8 s on 4 vCPUs (AMD EPYC).", "r²SCAN+SOC single point with band energies (14 atoms, 24 k-points, with a search for the band edges over many further k-points): 11 s on 16 vCPUs (Intel Xeon).", "Together these used 18 vCPU-minutes.", "Of these, the runs added for a study of the band edges with spin–orbit coupling (methods run: r²SCAN, r²SCAN+SOC) used 11 vCPU-minutes.", "A calculation may also rest on runs that weren't added for it."]}}